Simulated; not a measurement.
{"formula": "Y2Zr2N3", "space_group": "C2/m", "property": "a calculation that gave no result", "of": {"calculation": "a search for hops corrected by DFT", "settings": {"ion": "N", "by": "interstitial", "directions": 3}}, "method": {"name": "a search for hops corrected by DFT, for the crystal as relaxed in r²SCAN", "program": "UPET 0.3.1, and the DFT code"}, "structure": {"cell": {"a": 11.471, "b": 3.399, "c": 5.756, "beta": 105.05}, "sites": [["Y", "4i", 0.3799, 0, 0.1436], ["Zr", "4i", 0.1407, 0, 0.3518], ["N", "2a", 0, 0, 0], ["N", "4i", 0.2511, 0, 0.7419]], "relaxed_in": "r²SCAN", "starting_structure": "a calculated one from the Alexandria database"}, "ground_state": {"method": "r²SCAN", "program": "dft", "energy_above_hull_meV_per_atom": 43, "magnetic_order": "none"}, "notes_on_the_results": {"notes": ["No barrier is given for interstitial N in all three directions, since one candidate hop was only screened, and not followed to its saddle, and the learned potential errs too much for this defect to be sure that this hop isn't the lowest. The search ran in the learned potential PET-MAD, in a supercell of 56 atoms that repeats every 8.9 Å, with the crystal's lattice held. The interstitial is neutral, since the crystal is a metal. As the potential relaxes it, without DFT, the interstitial can rest in several forms. Form A is at (0.50, 0.00, 0.50), with 2 Y at 2.27 Å and 4 Zr at 2.42 Å. Form B, which is 0.66 eV higher, is at (0.00, 0.00, 0.50), with 2 Zr at 2.07 Å and 4 Y at 2.60 to 2.63 Å. Energies are counted from the interstitial's lowest form, and the potential's values, with the same correction for the cell's size, are in brackets. Those, and the lengths of the hops, come from structures that the potential relaxed and DFT didn't. The interstitial's hops calculated in r²SCAN are one from form A to form B, in which 2 atoms move together, by 4.44 and 3.34 Å, with its saddle at 3.34 eV (3.08); one from form A to form B, in which 2 atoms move together, by 3.87 and 3.32 Å, at 3.64 eV (3.08); one from form A to form A, in which 2 atoms move together, by 3.49 and 3.32 Å, at 3.66 eV (3.10); one from form A to form B, in which 2 atoms move together, by 4.42 and 3.48 Å, at 3.66 eV (3.14); one from form A to form B, in which 2 atoms move together, by 3.48 and 2.86 Å, at 3.66 eV (3.14). The potential's own energies, on structures that it relaxed and DFT didn't, give 3.08 eV. Taken as they stand, DFT's give a path in all three directions at 3.64 eV, which includes 0.00 eV for the cell's size, from structures that the potential relaxed and DFT didn't. That figure fails a check, so it may be far off, and doesn't count as a value. In the supercell the potential has 0.74 eV for the saddle that limits its own easiest path, and on the same structures, with no atom moved, a second potential, PET-OMat, has 0.81 eV.", "In hindsight, the atoms don't move in step in the hops whose moves are 4.44 and 3.34 Å; and 3.87 and 3.32 Å; and 3.49 and 3.32 Å; and 4.42 and 3.48 Å; and 3.48 and 2.86 Å, though they're said to move together. At the top of each path, at least one of them has under a third of the fastest one's pace, for the length of its move."]}, "run_times": {"this_calculation": ["The learned potential PET-MAD, relaxations and nudged elastic bands for an interstitial's hops (57 atoms, at least 17 paths, minima and saddles relaxed again with 281 atoms): 44 min on 16 vCPUs (AMD EPYC).", "The learned potential PET-MAD, finite-difference Hessian to precondition DFT's steps, 6 runs (57 atoms): 30 to 61 s each on 4 vCPUs, summing to 4.3 min.", "r²SCAN single point, 17 runs (57 atoms, 63 k-points): 65 s to 2.9 min each on 16 vCPUs, summing to 33 min.", "Together these used 21 vCPU-hours."]}}